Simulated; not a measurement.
{"series": "The ions of M(acac)(cod), in the gas", "what_changes": "the central atom, M", "about": "These values are gathered from the members' own records, and the series may have further members that aren't given here. A pair of members is compared in the methods that have both. The methods disagree on it if two put it in opposite orders, each by more than any stated margin, and it's otherwise too close to tell if one is within that margin. Signs are counted likewise. A percentage is null where the mean size is within the margin. Agreement between methods doesn't show that they're right.", "quantities": [{"quantity": "the vertical ionisation energy, in eV", "methods_and_checks": ["Single points in PySCF, in a triple-zeta basis with diffuse functions (quadruple zeta for CCSD(T)), on ωB97X-D3(BJ) structures, with a shared spin–orbit shift and, unless the value is vertical, zero-point energy. A member may never have been made. The check that follows covers only the members that are marked as within it. On 24 measured vertical ionisation energies of transition metals' compounds (d⁰ and d¹⁰ halides and oxides, metallocenes and two carbonyls), ωB97M-V is off by a mean of 0.22 eV (2.3%), which passes the limit of 5% that was set beforehand, as do its trends."], "members": [{"member": "Ru(acac)(cod)", "ωB97M-V": 6.79, "PBE0-D3(BJ)": 6.61, "r²SCAN-D4": 6.5, "B2GP-PLYP-D3(BJ)": 6.86}, {"member": "Rh(acac)(cod)", "ωB97M-V": 7.08, "PBE0-D3(BJ)": 6.95, "r²SCAN-D4": 6.93, "B2GP-PLYP-D3(BJ)": 7.33}, {"member": "Ir(acac)(cod)", "ωB97M-V": 6.9, "PBE0-D3(BJ)": 6.82, "r²SCAN-D4": 6.78, "B2GP-PLYP-D3(BJ)": 7.15}], "agreement": {"margin": 0.05, "all methods": {"on_each_member's_sign": {"agree": 3, "disagree": 0}, "on_each_pair's_order": {"agree": 3, "disagree": 0}}, "PBE0-D3(BJ) against ωB97M-V": {"on_each_member's_sign": {"agree": 3, "disagree": 0}, "on_each_pair's_order": {"agree": 3, "disagree": 0}, "mean_difference": -0.13, "mean_absolute_difference_as_percent_of_the_mean_size": 1.9, "mean_absolute_difference_in_changes_between_members_as_percent_of_their_mean_size": 34.5}, "r²SCAN-D4 against ωB97M-V": {"on_each_member's_sign": {"agree": 3, "disagree": 0}, "on_each_pair's_order": {"agree": 3, "disagree": 0}, "mean_difference": -0.187, "mean_absolute_difference_as_percent_of_the_mean_size": 2.7, "mean_absolute_difference_in_changes_between_members_as_percent_of_their_mean_size": 58.6}, "B2GP-PLYP-D3(BJ) against ωB97M-V": {"on_each_member's_sign": {"agree": 3, "disagree": 0}, "on_each_pair's_order": {"agree": 3, "disagree": 0}, "mean_difference": 0.19, "mean_absolute_difference_as_percent_of_the_mean_size": 2.7, "mean_absolute_difference_in_changes_between_members_as_percent_of_their_mean_size": 62.1}}}, {"quantity": "the adiabatic ionisation energy, in eV", "methods_and_checks": ["Single points in PySCF, in a triple-zeta basis with diffuse functions (quadruple zeta for CCSD(T)), on ωB97X-D3(BJ) structures, with a shared spin–orbit shift and, unless the value is vertical, zero-point energy. A member may never have been made. Each ion has the lowest form that any start reached. Other isomers weren't searched for, and may lie lower. The check that follows covers only the members that are marked as within it. On 23 measured adiabatic ionisation energies of transition metals' compounds (small oxides, carbonyls, Cp compounds and three monofluorides), ωB97M-V is off by a mean of 0.22 eV (2.9%), which passes the limit of 5% that was set beforehand, as do its trends."], "members": [{"member": "Ru(acac)(cod)", "ωB97M-V": 6.48, "PBE0-D3(BJ)": 6.36, "r²SCAN-D4": 6.29, "B2GP-PLYP-D3(BJ)": 6.62}, {"member": "Rh(acac)(cod)", "ωB97M-V": 6.83, "PBE0-D3(BJ)": 6.78, "r²SCAN-D4": 6.8, "B2GP-PLYP-D3(BJ)": 7.17}, {"member": "Ir(acac)(cod)", "ωB97M-V": 6.73, "PBE0-D3(BJ)": 6.7, "r²SCAN-D4": 6.69, "B2GP-PLYP-D3(BJ)": 7.02}], "agreement": {"margin": 0.05, "all methods": {"on_each_member's_sign": {"agree": 3, "disagree": 0}, "on_each_pair's_order": {"agree": 3, "disagree": 0}}, "PBE0-D3(BJ) against ωB97M-V": {"on_each_member's_sign": {"agree": 3, "disagree": 0}, "on_each_pair's_order": {"agree": 3, "disagree": 0}, "mean_difference": -0.0667, "mean_absolute_difference_as_percent_of_the_mean_size": 1.0, "mean_absolute_difference_in_changes_between_members_as_percent_of_their_mean_size": 25.7}, "r²SCAN-D4 against ωB97M-V": {"on_each_member's_sign": {"agree": 3, "disagree": 0}, "on_each_pair's_order": {"agree": 3, "disagree": 0}, "mean_difference": -0.0867, "mean_absolute_difference_as_percent_of_the_mean_size": 1.3, "mean_absolute_difference_in_changes_between_members_as_percent_of_their_mean_size": 45.7}, "B2GP-PLYP-D3(BJ) against ωB97M-V": {"on_each_member's_sign": {"agree": 3, "disagree": 0}, "on_each_pair's_order": {"agree": 3, "disagree": 0}, "mean_difference": 0.257, "mean_absolute_difference_as_percent_of_the_mean_size": 3.8, "mean_absolute_difference_in_changes_between_members_as_percent_of_their_mean_size": 57.1}}}, {"quantity": "the adiabatic electron affinity, in eV", "methods_and_checks": ["Single points in PySCF, in a triple-zeta basis with diffuse functions (quadruple zeta for CCSD(T)), on ωB97X-D3(BJ) structures, with a shared spin–orbit shift and, unless the value is vertical, zero-point energy. A member may never have been made. Each ion has the lowest form that any start reached. Other isomers weren't searched for, and may lie lower. The check that follows covers only the members that are marked as within it. On 36 measured adiabatic electron affinities of transition metals' compounds (mostly oxides and carbonyls, with only two halides), ωB97M-V is off by a mean of 0.20 eV (9.8%), which passes the limit of 12% that was set beforehand, as do its trends."], "members": [{"member": "Ru(acac)(cod)", "ωB97M-V": 1.08, "PBE0-D3(BJ)": 1.02, "r²SCAN-D4": 1.1, "B2GP-PLYP-D3(BJ)": 1.35}, {"member": "Rh(acac)(cod)", "note": "In ωB97M-V the anion lies above the neutral and a free electron, so it's at best metastable.", "ωB97M-V": -0.08, "PBE0-D3(BJ)": -0.08, "r²SCAN-D4": -0.01, "B2GP-PLYP-D3(BJ)": -0.04}, {"member": "Ir(acac)(cod)", "ωB97M-V": 0.2, "PBE0-D3(BJ)": 0.31, "r²SCAN-D4": 0.42, "B2GP-PLYP-D3(BJ)": 0.18}], "agreement": {"margin": 0.05, "all methods": {"on_each_member's_sign": {"agree": 2, "disagree": 0, "too_close_to_tell": 1}, "on_each_pair's_order": {"agree": 3, "disagree": 0}}, "PBE0-D3(BJ) against ωB97M-V": {"on_each_member's_sign": {"agree": 3, "disagree": 0}, "on_each_pair's_order": {"agree": 3, "disagree": 0}, "mean_difference": 0.0167, "mean_absolute_difference_as_percent_of_the_mean_size": 12.5, "mean_absolute_difference_in_changes_between_members_as_percent_of_their_mean_size": 14.7}, "r²SCAN-D4 against ωB97M-V": {"on_each_member's_sign": {"agree": 2, "disagree": 0, "too_close_to_tell": 1}, "on_each_pair's_order": {"agree": 3, "disagree": 0}, "mean_difference": 0.103, "mean_absolute_difference_as_percent_of_the_mean_size": 22.8, "mean_absolute_difference_in_changes_between_members_as_percent_of_their_mean_size": 17.2}, "B2GP-PLYP-D3(BJ) against ωB97M-V": {"on_each_member's_sign": {"agree": 2, "disagree": 0, "too_close_to_tell": 1}, "on_each_pair's_order": {"agree": 3, "disagree": 0}, "mean_difference": 0.0967, "mean_absolute_difference_as_percent_of_the_mean_size": 24.3, "mean_absolute_difference_in_changes_between_members_as_percent_of_their_mean_size": 25.0}}}, {"quantity": "the peak of the total cross section for ionisation by electrons, in Å²", "methods_and_checks": ["The binary-encounter-Bethe (BEB) model, on PySCF's Hartree–Fock orbitals with its threshold moved to DFT's ionisation energy, or on G₀W₀'s levels from ωB97X-D3(BJ). Both have core potentials beyond Ne. On 1 measured peak cross section of a transition metal's compound, BEB on Hartree–Fock's levels is off by 0.30 Å² (2.0%), but that is too few to judge."], "members": [{"member": "Ru(acac)(cod)", "BEB on Hartree–Fock's levels": 38.7, "BEB on G₀W₀'s levels": 46.2}, {"member": "Rh(acac)(cod)", "BEB on Hartree–Fock's levels": 38.9, "BEB on G₀W₀'s levels": 46.3}, {"member": "Ir(acac)(cod)", "BEB on Hartree–Fock's levels": 39.8, "BEB on G₀W₀'s levels": 47.2}], "agreement": {"BEB on G₀W₀'s levels against BEB on Hartree–Fock's levels": {"on_each_member's_sign": {"agree": 3, "disagree": 0}, "on_each_pair's_order": {"agree": 3, "disagree": 0}, "mean_difference": 7.43, "mean_absolute_difference_as_percent_of_the_mean_size": 19.0, "mean_absolute_difference_in_changes_between_members_as_percent_of_their_mean_size": 9.1}}}, {"quantity": "the mean static electronic polarisability, in Å³", "methods_and_checks": ["ωB97M-V without its VV10 term, in PySCF, with all electrons in x2c-TZVPPall and diffuse functions. The polarisability is the electronic part alone, from the dipole in small static fields. The check that follows covers only the members that are marked as within it. On 16 measured polarisabilities (of hydrides, halides, three metallocenes and OsO4), ωB97M-V is off by a mean of 0.31 Å³ (3.6%), which passes the limit of 6% that was set beforehand, as do its trends."], "members": [{"member": "Ru(acac)(cod)", "ωB97M-V": 29.2}, {"member": "Rh(acac)(cod)", "ωB97M-V": 28.9}, {"member": "Ir(acac)(cod)", "ωB97M-V": 29.2}]}]}